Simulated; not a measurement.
{"property": "binding of a point defect to a dislocation", "host": "GaP", "host_structure": "zinc-blende", "dislocation": "perfect 60° dislocation", "burgers_vector": "1/2⟨110⟩, 3.86 Å long", "line": "⟨110⟩", "glide_plane": "{111}", "core": "Ga core", "form": "glide set, with a 5/7 ring and a single period (rings as seen along the line)", "defect": "Cu in place of Ga", "series": ["Substitutes for Ga, and its vacancy, at the perfect 60° dislocation (Ga core) in GaP, by defect", "Cu in place of Ga at the dislocations of GaP, by dislocation"], "definition": "The defect's energy in the perfect crystal less that at its best place found at the core, each over the same cell without it, so that a positive value means attraction. The defect is defined by the atoms added and removed, and may take any shape. The main value has the Fermi level at the middle of each method's own gap, and on each side the charge that HSE06 makes stable there, among those found. The cores' own bands keep their filling.", "cell": "A periodic cell of 576 atoms, 15.4 Å long along the line, has two straight dislocations of opposite sign. Each lies 19 Å from the nearest other, and the cell was strained to cancel its mean stress, except along the line. They were begun undissociated, and the cell is too small for widely split partials. The two cores are chemically unlike, and can carry opposite charges, which shifts each one's electrostatic potential. One dislocation takes the defect.", "method": "Plane-wave PAW DFT in our DFT code, at 0 K, with no vibrations or spin–orbit coupling. Every run has a cutoff of 330 eV (the middle of its fade, and below the program's default for many elements) and Gaussian smearing of 0.01 eV. r²SCAN relaxed the structures, at its own lattice. The values in HSE06 and a dielectric-dependent r²SCAN hybrid (10.7% exact exchange, which is 1/ε∞ in r²SCAN) are single points on those. Each supercell's energy follows our DFT code's search for lower electronic states, magnetic ones included. The reference is a perfect supercell of 576 atoms with the same length along the line. Forces are under 0.02 eV/Å, at the k-point (¼, ¼, ¼). Charged cells have Kumagai and Oba's correction, with r²SCAN's static permittivity (a mean of 11.4), and the two cells are aligned by the potential at the atoms farthest from the cores. A charge counts only where our own test finds its carriers bound to the defect, and not spread through the cell or along a core. A carrier that only a hybrid's own relaxation would trap is missed.", "search": "At the core the learned potential PET-MAD made 56 relaxations, from unlike sites and from random leaps. At each charge of the main search another learned potential relaxed 36 starts. DFT relaxed 20 structures: the lowest of those and some sites picked for their strain or bonding, and at other charges its own lowest and some with a bond opened. The perfect crystal was searched likewise, with 9 in DFT.", "known_errors": "This kind of calculation missed its small check against measurements. In Si, r²SCAN binds neutral O 44% and neutral B 90% more strongly than measured, and neutral Au 53% more weakly, though measurements average over sites. A weaker check of sites, mostly against images of nitride alloys, passed with 9 of 10: in eight cases in GaN, AlN and diamond (four from one experiment) r²SCAN puts the solute on the observed side of the core, as its size alone would, and in GaN it picks the dislocation that gathers more Al, but not the one that gathers more Mg. Binding energies in other hosts, and the charge levels, are unchecked. In 15 repeats, a cell with 1.8 times the atoms changed r²SCAN's binding by 0.025 eV (3%) on average, and by up to 0.08 eV (20%) for a charged dopant in GaAs. In 5, a longer line changed it by 0.016 eV (1%) on average. In 29 random cases, two searches from different seeds, one twice as wide and neither with exchanges of atoms, gave main values within 0.05 eV in 25. For a vacancy and an interstitial in SiC they differed by 0.6 and 0.7 eV (19 and 66%). In 6 cases the energy at some charge differed by over 0.1 eV, so the other charges and the levels are less sure. On 67 bindings in 14 semiconductors, r²SCAN in VASP differed by 0.024 eV (2%) on average, and at most by 0.18 eV (43%), for Cu in InP. That leaves out five in which VASP ended in another spin state, and those in which it gave no value. In 58 tests of r²SCAN, PBEsol and RPBE on small cells, these settings gave forces within 0.5% of those at 600 eV with the default cores.", "doubts": ["A charged defect's binding here includes the electrostatic potential of a charged line, which depends on the distance to the other core, and in a real crystal on its screening."], "charge": {"at_the_core": -2, "in_the_perfect_crystal": -2}, "binding_energy_eV": {"r²SCAN": 0.85, "HSE06": 0.97, "dielectric-dependent r²SCAN hybrid": 0.9}, "agreement": "All find attraction. They span 0.12 eV, or 13% of their mean size.", "by_charge": {"+3": {"r²SCAN at the core": "not calculated", "r²SCAN in the perfect crystal": "leaves holes in a band"}, "+2": {"r²SCAN at the core": "leaves holes in a band", "r²SCAN in the perfect crystal": "4 P at 2.27–2.29 Å, 0.0 μB, and metastable, as freeing carriers to a band gains 0.11 eV"}, "+1": {"r²SCAN at the core": "not calculated", "r²SCAN in the perfect crystal": "4 P at 2.27–2.29 Å, 1.0 μB"}, "0": {"r²SCAN at the core": "3 P + 3 Ga at 2.28–2.79 Å, 0.0 μB", "r²SCAN in the perfect crystal": "4 P at 2.28 Å, 0.0 μB", "binding_eV": {"r²SCAN": 1.39, "HSE06": 1.93}}, "−1": {"r²SCAN at the core": "2 P + 1 Ga at 2.16–2.43 Å, 1.0 μB", "r²SCAN in the perfect crystal": "4 P at 2.28 Å, 1.0 μB", "binding_eV": {"r²SCAN": 0.81, "HSE06": 1.02}}, "−2": {"r²SCAN at the core": "2 P + 2 Ga at 2.20–2.58 Å, 0.0 μB", "r²SCAN in the perfect crystal": "4 P at 2.26–2.27 Å, 0.0 μB", "binding_eV": {"r²SCAN": 0.85, "HSE06": 0.97}}}, "charge_levels": {"about": "Transitions between the charges that count, in eV above the perfect crystal's valence edge, so with no shallow, hydrogen-like ones. HSE06 has only the charges that r²SCAN makes stable, or nearly so, in or near its gap, at the core or in the crystal. The core's are given only within the window in which the clean core stays neutral, as judged by the clean array's bands and by opening or forming a bond to trap two carriers, with like trials of one. Here it's narrowed by a deeper trap, which separate runs found by relaxing a guest's charged form without the guest.", "r²SCAN": {"crystal's_gap": 1.85, "in_the_perfect_crystal": {"+1/0": 0.02, "0/−1": 0.19, "−1/−2": 0.63}, "window": [0.22, 1.11], "at_the_core": {"0/−2": 0.68}, "binding_eV_with_the_Fermi_level_at_the_window's_ends": [1.36, 0.85]}, "HSE06": {"crystal's_gap": 2.23, "in_the_perfect_crystal": {"0/−1": 0.22, "−1/−2": 0.8}, "window": [0.28, 1.47], "at_the_core": {"0/−2": 0.99}, "binding_eV_with_the_Fermi_level_at_the_window's_ends": [1.87, 0.97]}}, "by_place": {"about": "r²SCAN's binding at each unlike place that it relaxed, with the charge 0 there and in the perfect crystal.", "columns": ["x from the core's middle (Å)", "y", "the clean site's volume (% over the crystal's)", "nearest atoms", "binding (eV)"], "rows": [[0.2, 0.8, 18.7, "3 P + 3 Ga at 2.28–2.79 Å", 1.39], [-0.3, 1.0, 18.7, "2 P + 2 Ga at 2.18–2.42 Å", 1.2], [2.4, 0.9, 0.0, "3 P + 1 Ga at 2.21–2.46 Å", 1.08], [-1.5, 3.8, -6.7, "4 P at 2.24–2.26 Å", 0.86], [-3.2, 0.6, -1.4, "4 P at 2.26–2.35 Å", 0.84], [-9.1, -8.9, 0.2, "4 P at 2.28 Å", 0.16, "between the dislocations"]]}, "structures_in_r²SCAN": {"about": "Of the main states. Atoms are given in Å from the guest, with z along the line, and at the core y normal to {111}. The crystal's nearest neighbours are 2.36 Å apart. A Löwdin charge depends on its basis, and suits only a comparison of the two places.", "clean_core": {"period_ang": 3.86, "in_7.71_ang_of_line": {"rings_of_3_4_5_or_7_atoms": {"5": 2, "7": 6}, "atoms_without_their_four_usual_neighbours": {"Ga bonded to 1 Ga and 2 P": 2, "Ga bonded to 1 Ga and 3 P": 2}}, "shortest_and_longest_bonds_ang": {"Ga–P": [2.28, 2.56], "Ga–Ga": [2.41, 2.41]}, "least_and_greatest_bond_angle_deg": [93, 143]}, "at_the_core": {"ang_from_the_core's_middle": 1.1, "side": "the extra half-plane's (compressed)", "clean_site's_Voronoi_volume_percent_over_the_crystal's": 18.7, "clean_site's_neighbours": {"Ga": 1, "P": 2}, "electron's_potential_energy_at_the_clean_site_over_the_far_atoms'_eV": -0.22, "nearest_atoms": "2 P + 2 Ga at 2.20–2.58 Å", "ang_off_its_site": 0.41, "host_atoms_that_moved_over_0.3_bonds": 1, "Lowdin_charge_e": 0.76, "moment_added_to_the_cell_muB": 0.0, "charge_correction_eV": 0.26, "atoms": ["Cu 0.00 0.00 0.00", "P -1.76 -1.17 -0.61", "P -0.14 1.94 -1.21", "Ga 2.29 -0.14 0.49", "Ga 0.27 -0.13 2.56", "Ga -1.26 2.85 0.66", "Ga -3.00 -0.45 1.21", "P -0.24 2.16 2.61", "Ga -1.15 -3.44 -0.33", "P 2.94 2.12 0.53", "P 3.16 -1.13 -1.57", "Ga 1.91 2.92 -1.37", "P -1.76 -1.16 3.15", "Ga -2.94 -0.41 -2.54", "P -3.37 1.92 0.94", "Ga 0.10 0.03 -4.22"]}, "in_the_perfect_crystal": {"nearest_atoms": "4 P at 2.26–2.27 Å", "ang_off_its_site": 0.0, "host_atoms_that_moved_over_0.3_bonds": 0, "Lowdin_charge_e": 0.78, "moment_added_to_the_cell_muB": 0.0, "charge_correction_eV": 0.27, "atoms": ["Cu 0.00 0.00 0.00", "P 1.07 -0.76 -1.85", "P -2.14 -0.76 0.00", "P 0.00 2.27 0.00", "P 1.07 -0.76 1.85", "Ga -3.31 -0.03 -1.87", "Ga -1.07 3.13 -1.87", "Ga 2.16 3.13 0.00", "Ga -2.23 -3.07 0.00", "Ga -3.31 -0.03 1.87", "Ga -1.07 3.13 1.87", "Ga 0.04 -0.03 -3.80", "Ga 1.12 -3.07 -1.93", "Ga 3.27 -0.03 -1.93", "Ga 1.12 -3.07 1.94", "Ga 3.27 -0.03 1.94", "Ga 0.04 -0.03 3.80"]}}, "run_times": ["r²SCAN relaxation of the host alone in the dipole's cell, with a search for lower electronic states, in our DFT code (576 atoms): 45 s on one H100.", "a search of a defect's sites and shapes, with the learned potential PET-MAD, 2 runs (576 atoms): 205 to 349 s each on 16 vCPUs (AMD EPYC, AMD EPYC 9755).", "r²SCAN relaxation of the defect in the dipole's cell, with a search for lower electronic states, in our DFT code, 20 runs (576 atoms): 61 to 144 s each on one H100.", "relaxations with a learned potential, and not DFT, 10 runs (576 atoms): 2 to 11 s each on one shared H100.", "r²SCAN relaxation of the host after the guest has left, in the dipole's cell, with a search for lower electronic states, in our DFT code, 3 runs (576 atoms): 50 to 57 s each on one H100.", "HSE06 single point of the defect in the dipole's cell, with a search for lower electronic states, in our DFT code, 4 runs (576 atoms): 116 to 123 s each on one H100.", "HSE06 single point of the host alone in the dipole's cell, with a search for lower electronic states, in our DFT code (576 atoms): 85 s on one H100.", "r²SCAN relaxation of carriers that the clean core traps, in the dipole's cell, with a search for lower electronic states, in our DFT code, 6 runs (576 atoms): 64 to 160 s each on one H100.", "HSE06 single point of carriers that the clean core traps, in the dipole's cell, with a search for lower electronic states, in our DFT code, 2 runs (576 atoms): 90 to 91 s each on one H100.", "dielectric-dependent r²SCAN hybrid single point of the defect in the dipole's cell, with a search for lower electronic states, in our DFT code (576 atoms): 141 s on one H100.", "dielectric-dependent r²SCAN hybrid single point of the host alone in the dipole's cell, with a search for lower electronic states, in our DFT code (576 atoms): 116 s on one H100.", "r²SCAN relaxation of the host alone in the perfect supercell, with a search for lower electronic states, in our DFT code (576 atoms): 35 s on one H200.", "r²SCAN relaxation of the defect in the perfect supercell, with a search for lower electronic states, in our DFT code, 9 runs (576 atoms): 60 to 188 s each on one H100.", "HSE06 single point of the defect in the perfect supercell, with a search for lower electronic states, in our DFT code, 5 runs (576 atoms): 116 to 521 s each on one H100.", "HSE06 single point of the host alone in the perfect supercell, with a search for lower electronic states, in our DFT code (576 atoms): 79 s on one H200.", "dielectric-dependent r²SCAN hybrid single point of the defect in the perfect supercell, with a search for lower electronic states, in our DFT code (576 atoms): 136 s on one H100.", "dielectric-dependent r²SCAN hybrid single point of the host alone in the perfect supercell, with a search for lower electronic states, in our DFT code (576 atoms): 112 s on one H200."]}